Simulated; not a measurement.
{"formula": "MgIrF6", "space_group": "R-3", "property": "magnetic ordering temperature, exchange couplings and magnons", "method": {"name": "r²SCAN fit to collinear orders' energies, with a classical Monte Carlo", "program": "The DFT code and UppASD 6.0.2", "known_error": "On insulators in our tests, it came within a quarter of the measured ordering temperature for 8 of 17, and was mostly too high."}, "notes": ["These values belong to the calculated collinear order, which may well not be the real one, and another order would have others.", "The couplings are from the energies of collinear orders, with the relaxed crystal held. 18 runs were made, in cells of up to 32 atoms. The k-meshes have 48 to 108 points.", "The Curie–Weiss temperature is much rougher than an ordering temperature, and can have the wrong sign where couplings compete.", "A coupling's neighbours are the number of such pairs that an atom of its first site has, on average.", "With the same couplings, quantum spins S would have mean-field and Curie–Weiss temperatures (S + 1)/S times as large as these classical ones.", "The values leave out spin–orbit coupling.", "The remaining notes are on the crystal's structure and ground state.", "With spin–orbit coupling a gap in r²SCAN is usually too narrow, so it needn't be nearer the real one than the gap without.", "The magnetic orders were compared without spin–orbit coupling, which is strong on Ir, and can change which is lowest.", "r²SCAN can choose the wrong magnetic order, or give one to a crystal that really has none."], "caution": "The crystal's structure or ground state is in some doubt; see the notes after the results.", "values": {"curie_temperature_K": 0.54, "mean_field_temperature_K": 0.85, "curie_weiss_temperature_K": 0.85, "model_keeps_the_order": true, "magnon_bandwidth_meV": 0.93, "spin_wave_stiffness_meV_Å2": 1.2, "exchange_stiffness_pJ_per_m": 0.0, "mean_spins_with_what_they_induce_μB": {"Ir": 1.0}, "chief_couplings": [{"pair": "Ir–Ir", "distance_Å": 5.03, "neighbours": 6, "J_meV": 0.0}, {"pair": "Ir–Ir", "distance_Å": 5.4, "neighbours": 6, "J_meV": 0.04}, {"pair": "Ir–Ir", "distance_Å": 7.38, "neighbours": 6, "J_meV": -0.01}, {"pair": "Ir–Ir", "distance_Å": 8.7, "neighbours": 6, "J_meV": 0.0}]}, "structure": {"cell": {"a": 5.025, "c": 13.673}, "sites": [["Mg", "3a", 0, 0, 0], ["Ir", "3b", 0, 0, 0.5], ["F", "18f", 0.0059, 0.3696, 0.2498]], "relaxed_in": "r²SCAN", "starting_structure": "a calculated one, made by putting other elements into a structure from the Materials Project or the Crystallography Open Database and relaxing it with the learned potential PET-OMat"}, "ground_state": {"method": "r²SCAN", "program": "dft", "energy_above_hull_meV_per_atom": 0, "magnetic_order": "ferromagnetic", "kind_of_order_is_decided_in_this_method": false}, "notes_on_the_results": {"notes": ["They are fitted to E = −Σ J e·e over pairs of unit vectors, so a positive J favours parallel spins. There are 6 couplings, out to 8.9 Å, which take in those of longer bonds. Of the couplings, 2 are too small to tell from none, and taken as none. The fit misses the energies by 0.00 meV per spin, where those energies span 0.23 meV per spin.", "All of one atom's couplings add up to: Ir +0.22 meV.", "In the model this order is stable against every small turn, so no spiral, canting or other order lies lower.", "The magnons are from linear spin-wave theory without anisotropy. Their stiffness is the geometric mean of three principal values that run from 0.60 to 4.8 meV Å².", "The remaining notes are on the crystal's structure and ground state.", "The magnetic order is undecided, since the lowest states are too close to rank with confidence.", "The gap depends on the order: in r²SCAN and on the same k-points, another state, with opposed spins and no net moment, has a gap that is 0.06 eV wider.", "Without a U, the gap in r²SCAN of a compound with moments on an open d shell can be several times too narrow.", "Spin–orbit coupling takes the ground state's largest spin moment from 0.52 to 0.31 μB."]}, "run_times": {"this_property": ["r²SCAN single point, 2 runs (16 atoms, 108 k-points, spin-polarised): 13 to 14 s each on 4 vCPUs (AMD EPYC).", "r²SCAN single point, 16 runs (spin-polarised): from 8 s (16 atoms, 90 k-points) to 31 s (32 atoms, 60 k-points) on 16 vCPUs (AMD EPYC), summing to 4.4 min.", "UppASD, classical Heisenberg Monte Carlo temperature scan with the model's ground state and spin waves (1 spin and 12 couplings per cell, supercells of some thousands of spins): 22 s on 16 vCPUs (AMD EPYC).", "Together these used 78 vCPU-minutes."]}}